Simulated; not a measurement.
{"formula": "La6P2TeS3", "space_group": "C2/m", "property": "relaxed structure and formation energy", "method": {"name": "r²SCAN+rVV10", "program": "dft"}, "notes": ["A learned potential took the relaxation's first steps, and DFT finished it. No distortion of lower symmetry was looked for, except any that an order of spins or orbitals brings, so the crystal may be unstable against one.", "The values with spin–orbit coupling rest on a further run, with no atom moved. All the others leave it out.", "The hull is built from a list of measured and predicted phases of these elements, in the same method. Most of those were relaxed by a learned potential and then loosely by DFT, which in a few left the potential's cell as it was.", "The states at the Fermi level are averaged over about 0.1 eV.", "A label such as La1 counts that element's sites, in the structure's order.", "The formation energy is relative to double hcp La, black P (measured enthalpies usually start from red P or else from white P, which lies higher), trigonal Te and orthorhombic S₈.", "Our list of phases has no other structure of this formula, so none was compared."], "structure": {"cell": {"a": 18.512, "b": 4.259, "c": 8.547, "beta": 102.62}, "sites": [["La", "4i", 0.1683, 0, 0.5803], ["La", "4i", 0.1751, 0, 0.0956], ["La", "4i", 0.4971, 0, 0.7263], ["P", "4i", 0.3327, 0, 0.666], ["Te", "2a", 0, 0, 0], ["S", "2c", 0, 0, 0.5], ["S", "4i", 0.3365, 0, 0.1658]], "relaxed_in": "r²SCAN+rVV10", "before_relaxation": {"source": "a calculated one from the Alexandria database", "space_group": "C2/m", "cell": {"a": 18.559, "b": 4.257, "c": 8.584, "beta": 102.67}, "sites": [["La", "4i", 0.1685, 0, 0.5797], ["La", "4i", 0.1753, 0, 0.096], ["La", "4i", 0.4968, 0, 0.7254], ["P", "4i", 0.3326, 0, 0.6662], ["Te", "2a", 0, 0, 0], ["S", "2c", 0, 0, 0.5], ["S", "4i", 0.3363, 0, 0.1663]]}}, "values": {"formation_energy_eV_per_atom": -2.162, "energy_above_hull_meV_per_atom": 35, "cohesive_energy_eV_per_atom": 5.85, "band_gap_eV": 0.0, "states_at_fermi_level_per_eV_per_atom": 0.4, "unenhanced_sommerfeld_coefficient_mJ_per_K2_per_mol_of_atoms": 0.95, "density_g_per_cm3": 5.65, "volume_Å3_per_atom": 27.4, "magnetic_order": "none", "formation_energy_with_spin_orbit_eV_per_atom": -2.162, "band_gap_with_spin_orbit_eV": 0.0, "states_at_fermi_level_with_spin_orbit_per_eV_per_atom": 0.4, "dimensions_of_bonding": 3, "is_polar": false, "nearest_neighbours_Å": {"La–S": 2.89, "La–P": 2.97, "La–Te": 3.16}, "neighbours": {"La1": "3 P (1 at 2.97 and 2 at 2.99 Å) and 3 S (1 at 3.04 and 2 at 3.06 Å) [LaP₃S₃ octahedron]", "La2": "3 S (1 at 2.91 and 2 at 3.06 Å), 2 P at 2.97 Å and 1 Te at 3.17 Å [LaS₃P₂Te octahedron, angles 85 to 93°]", "La3": "3 S (2 at 2.89 and 1 at 3.02 Å), 1 P at 2.97 Å, 2 Te at 3.16 Å and 1 La at 3.89 Å [LaS₃PTe₂ octahedron, angles 85 to 95°]", "P": "6 La (4 at 2.97 and 2 at 2.99 Å)", "Te": "6 La (4 at 3.16 and 2 at 3.17 Å)", "S1": "6 La (4 at 2.89 and 2 at 3.04 Å)", "S2": "6 La (1 at 2.91, 1 at 3.02 and 4 at 3.06 Å)"}, "lowest_mixture_of_other_formulas": [{"formula": "La3PS2", "space_group": "Immm", "share_of_atoms": 0.333, "formation_energy_eV_per_atom": -2.296, "structure_is_from": "Alexandria"}, {"formula": "La2PTe", "space_group": "R-3m", "share_of_atoms": 0.333, "formation_energy_eV_per_atom": -1.913, "structure_is_from": "Alexandria"}, {"formula": "La6PS5", "space_group": "C2/m", "share_of_atoms": 0.333, "formation_energy_eV_per_atom": -2.383, "structure_is_from": "Alexandria"}], "energy_above_that_mixture_meV_per_atom": 35}, "notes_on_the_results": {"notes": ["Through its 3 P and 3 S, La1 shares edges with 12 La, and corners with 6 La (La–P/S–La 174 to 180°). Through its 2 P, 1 Te and 3 S, La2 shares edges with 12 La, and corners with 6 La (La–S/P/Te–La 174 to 180°). Through its 1 P, 2 Te and 3 S, La3 shares edges with 12 La, and corners with 6 La (La–S/P/Te–La 174 to 180°).", "No lower state came from starting with parallel spins."], "on_the_method": {"known_error": "On compounds with a large volume per atom in our tests, it missed measured formation enthalpies by 0.06 eV per atom and volumes by 1.7% on average. Its competing phases and elements may have used any of our builds. Put on one zero, their energies agreed within 0.13 meV per atom in nine of ten, but about one magnetic run in fifty ended in another state."}}, "run_times": {"relaxation_and_ground_state": ["The learned potential PET-MAD, first guess at the structure, which DFT may not use (12 atoms): 17 s on 4 vCPUs (AMD EPYC).", "r²SCAN+rVV10 single point (12 atoms, 36 k-points, spin-polarised): 15 s on 4 vCPUs (AMD EPYC).", "r²SCAN+rVV10 single point, 4 runs (12 atoms): from 8 s (108 k-points, light settings) to 16 s (288 k-points) on 16 vCPUs (AMD EPYC), summing to 52 s.", "r²SCAN+rVV10 relaxation (12 atoms, 135 k-points, 4 steps): 14 s on 16 vCPUs (AMD EPYC).", "r²SCAN+rVV10 single point with band energies (12 atoms, 162 k-points, bands at 204 k-points): 26 s on 16 vCPUs (AMD EPYC).", "r²SCAN+rVV10 single point with density of states (12 atoms, 80 k-points, 640-point k-mesh for the density of states): 18 s on 16 vCPUs (AMD EPYC).", "r²SCAN+rVV10+SOC single point with density of states (12 atoms, 80 k-points, 640-point k-mesh for the density of states): 79 s on 16 vCPUs (AMD EPYC).", "Together these used 53 vCPU-minutes."]}}